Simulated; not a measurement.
{"formula": "CsMnGaF6", "space_group": "Imma", "property": "magnetic ordering temperature, exchange couplings and magnons", "method": {"name": "r²SCAN+U (U = 1.7 eV on Mn) fit to collinear orders' energies, with a classical Monte Carlo", "program": "The DFT code and UppASD 6.0.2", "known_error": "On oxides and fluorides with a U it was mostly too low, and came within a quarter of the measured ordering temperature for 7 of 9 in our first test but only 1 of 11 in a second, where it gave 0.1 to 2 times the measured one, and it was far too high for a ferromagnetic iodide."}, "notes": ["These values belong to the calculated collinear order, which may well not be the real one, and another order would have others.", "The couplings are from the energies of collinear orders, with the relaxed crystal held. 14 runs were made, in cells of up to 36 atoms. The k-meshes have 18 to 27 points.", "The magnons are from linear spin-wave theory without anisotropy.", "The Curie–Weiss temperature is much rougher than an ordering temperature, and can have the wrong sign where couplings compete.", "A coupling's neighbours are the number of such pairs that an atom of its first site has, on average.", "With the same couplings, quantum spins S would have mean-field and Curie–Weiss temperatures (S + 1)/S times as large as these classical ones.", "With a U the couplings and magnons may still be too strong. Classical spins order too low, which can hide that in the temperature.", "The remaining notes are on the crystal's structure and ground state.", "In our tests on five chlorides and bromides, the gap in r²SCAN with a U was up to 1.5 eV too narrow. We have tested no fluoride, whose gap may be several eV too narrow.", "r²SCAN+U can choose the wrong magnetic order, or give one to a crystal that really has none."], "caution": "The crystal's structure or ground state is in some doubt; see the notes after the results.", "values": {"neel_temperature_K": 8.1, "mean_field_temperature_K": 29, "curie_weiss_temperature_K": -29, "model_keeps_the_order": true, "magnon_bandwidth_meV": 3.0, "fastest_magnon_speed_km_per_s": 1.7, "slowest_magnon_speed_km_per_s": 0.35, "mean_spins_with_what_they_induce_μB": {"Mn": 5.0}, "chief_couplings": [{"pair": "Mn–Mn", "distance_Å": 3.73, "neighbours": 2, "spins": "opposed", "J_meV": -3.65}, {"pair": "Mn–Mn", "distance_Å": 6.41, "neighbours": 4, "spins": "opposed", "J_meV": -0.08}]}, "structure": {"cell": {"a": 7.428, "b": 7.467, "c": 10.44}, "sites": [["Cs", "4e", 0, 0.25, 0.6196], ["Mn", "4a", 0, 0, 0], ["Ga", "4c", 0.25, 0.25, 0.25], ["F", "4e", 0, 0.25, 0.2966], ["F", "4e", 0, 0.25, 0.9143], ["F", "16j", 0.214, 0.0715, 0.1266]], "relaxed_in": "r²SCAN+U (U = 1.7 eV on Mn)", "starting_structure": "a calculated one from the Alexandria database"}, "ground_state": {"method": "r²SCAN+U", "program": "dft", "energy_above_hull_meV_per_atom": 7, "magnetic_order": "antiferromagnetic"}, "notes_on_the_results": {"notes": ["They are fitted to E = −Σ J e·e over pairs of unit vectors, so a positive J favours parallel spins. There are 6 couplings, out to 7.5 Å, which take in those of longer bonds. Of the couplings, 4 are too small to tell from none, and taken as none. The fit misses the energies by 0.02 meV per spin, where those energies span 7.6 meV per spin.", "All of one atom's couplings add up to: Mn +7.62 meV. In such a sum each counts as positive where it favours this order. In the model, parallel spins lie 7.6 meV per spin above this order, with the structure held.", "In the model this order is stable against every small turn, so no spiral, canting or other order lies lower.", "The remaining notes are on the crystal's structure and ground state.", "The crystal lies 7 meV per atom above another structure of this formula, one built by analogy with a form of CsAgGaF₆, in space group Pnma."]}, "run_times": {"this_property": ["r²SCAN+U single point, 2 runs (18 atoms, 3×3×3 k-mesh, spin-polarised): 18 to 21 s each on 4 vCPUs (Intel Xeon).", "r²SCAN+U single point, 12 runs (36 atoms, spin-polarised): from 8 s to 20 s (both of those: 18 k-points) on 16 vCPUs (Intel Xeon), summing to 2.6 min.", "UppASD, classical Heisenberg Monte Carlo temperature scan with the model's ground state and spin waves (2 spins and 6 couplings per cell, supercells of some thousands of spins): 17 s on 16 vCPUs (Intel Xeon).", "Together these used 49 vCPU-minutes."]}}